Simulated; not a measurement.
{"formula": "CoPt5", "space_group": "Amm2", "property": "altermagnetism and spin splitting", "method": {"name": "r²SCAN", "program": "dft", "known_error": "Its classing of a given order agreed with a second analysis for all 137 antiferromagnets in our tests, so it is as sure as the calculated order and structure."}, "notes": ["In the calculated order, spins are parallel out to 7.16 Å, and opposed in all of the Co–Co pairs at 7.22 Å and in 2/3 at 8.19 Å. The real crystal's pattern can be another.", "The values leave out spin–orbit coupling.", "The remaining notes are on the crystal's structure and ground state.", "r²SCAN puts the magnetic metals Cr, Fe and Co too low in energy beside many of their compounds, so one that has been made can seem unstable, most of all where that element is among its competing phases.", "r²SCAN can give a metal moments that are too large, or that the real one lacks, and can choose the wrong order."], "caution": "The crystal's structure or ground state is in some doubt; see the notes after the results.", "values": {"is_altermagnet": false, "largest_spin_moment_within_a_sphere_μB": 2.31}, "structure": {"cell": {"a": 4.639, "b": 2.727, "c": 14.183}, "sites": [["Co", "2a", 0, 0, 0], ["Pt", "2a", 0, 0, 0.3386], ["Pt", "2a", 0, 0, 0.6567], ["Pt", "2b", 0.5, 0, 0.1311], ["Pt", "2b", 0.5, 0, 0.4642], ["Pt", "2b", 0.5, 0, 0.7994]], "relaxed_in": "r²SCAN", "starting_structure": "a calculated one from the Alexandria database"}, "ground_state": {"method": "r²SCAN", "program": "dft", "energy_above_hull_meV_per_atom": 74, "magnetic_order": "antiferromagnetic"}, "notes_on_the_results": {"notes": ["It isn't an altermagnet, since a translation takes one spin's atoms to the other's, which makes the two spins' bands the same at every k-point. None of the orders that were searched is one.", "The remaining notes are on the crystal's structure and ground state.", "Another structure of this formula, one from Alexandria in space group P4/mmm, lies 41 meV per atom below the crystal."]}}